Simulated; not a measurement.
{"formula": "In2TeSe2", "space_group": "C2/m", "property": "lattice thermal conductivity", "of": {"temperature_K": 300}, "method": {"name": "the phonons' Boltzmann equation with three-phonon, four-phonon and isotope scattering, and wave-like tunnelling between branches, on forces from r²SCAN+rVV10", "program": "The DFT code, phono3py 4.13 and FourPhonon 1.3, with our own scripts for the force constants", "known_error": "In our test of r²SCAN+rVV10 near 300 K on 14 crystals of layers or chains, and none of molecules, it was typically a factor of 1.4 from the measured value, and mostly too high."}, "notes": ["Te and Se are ordered here on sites with like surroundings, over which a real sample may mix them at random. The conductivity is the ordered model's. Scattering by disorder is left out, so the disordered alloy's may be several times lower, above all where it mixes unlike masses.", "The conductivity is a mean over directions, for the perfect lattice as it is at 0 K, whether or not that survives to this temperature.", "The force constants were fitted to the forces in 142 randomly displaced supercells, with Born charges found by perturbation theory with r²SCAN.", "Across weak bonds the value is the least sure: in three layered crystals, other random supercells moved it by 11 to 24%, and the ratio of the best direction to the worst by up to 37%.", "The strongest bonds set the cubic forces' share, which says little of a loosely held atom.", "The carriers' medians are weighted by the heat that each mode carries, and that of the free path needn't be the product of the other two. These medians follow whichever modes still carry the heat, so more scattering can raise them.", "The carriers' speed along a direction is only its part that way, and the figures that name no direction are of the mean.", "Branches are counted from the lowest at each wavevector.", "The phonons' mesh has 918 wavevectors, and a listed mode's share of the heat is that of all its equivalent wavevectors together. The modes nearest Γ also stand for the longer waves that the mesh misses, so their shares, and those of the lowest frequencies, depend on the mesh. The four-phonon rates are sampled at random, so the lifetime and share of a mode that is scattered mostly that way can be far off.", "Tunnelling between branches is in the conductivity, and is left out of the shares of the heat and of the medians.", "An element's sites are numbered in the order in which the structure lists them.", "Wavevectors q are in the reciprocal axes of the conventional cell.", "The values leave out spin–orbit coupling.", "The remaining notes are on the crystal's structure and ground state.", "Without spin–orbit coupling, a narrow gap in r²SCAN+rVV10 of a compound of Sb, Te, Hg or Tl can be too wide as well as too narrow."], "caution": "Some of these results are doubtful; see the notes after them.", "values": {"conductivity_W_per_m_K": 1.3, "conductivity_by_axis_W_per_m_K": {"a": 0.34, "b": 2.6, "c": 0.85}, "principal_conductivities_W_per_m_K": [0.34, 0.86, 2.6], "isotopically_pure_conductivity_W_per_m_K": 1.3, "conductivity_in_100_nm_grains_W_per_m_K": 1.1, "conductivity_by_axis_within_one_100_nm_grain_W_per_m_K": {"a": 0.27, "b": 2.2, "c": 0.71}, "frequency_below_which_heat_is_carried_in_100_nm_grains_cm-1": {"50%": 41, "90%": 80}, "percent_of_heat_by_the_lowest_three_branches_in_100_nm_grains": 44, "lattice_thermal_diffusivity_mm2_per_s": 0.93, "isochoric_heat_capacity_MJ_per_m3_K": 1.37, "heat_carriers": {"median_free_path_nm": 11, "median_speed_km_per_s": 1.5, "median_lifetime_ps": 6.1, "percent_of_heat_capacity_that_carries_half_the_heat": 2.5}, "heat_carriers_along_the_best_direction": {"median_speed_km_per_s": 1.5, "median_lifetime_ps": 5.4, "percent_of_heat_capacity_that_carries_half_the_heat": 2.4}, "heat_carriers_along_the_worst_direction": {"median_speed_km_per_s": 0.86, "median_lifetime_ps": 20, "percent_of_heat_capacity_that_carries_half_the_heat": 0.2}, "frequency_below_which_heat_is_carried_cm-1": {"50%": 35, "90%": 74}, "percent_of_heat_by_frequency_cm-1": {"0 to 20": 25, "20 to 40": 31, "40 to 60": 20, "60 to 80": 15, "80 to 100": 3, "100 to 120": 1, "over 120": 5}, "percent_of_heat_by_branch": {"1": 16, "2": 18, "3": 17, "4": 6, "5": 6, "6": 4, "7 to 30": 32}, "modes_that_carry_the_most_heat": [{"branch": 3, "at": "q = (0, 1/17, 0)", "equivalent_wavevectors": 2, "frequency_cm-1": 18, "speed_km_per_s": 3.8, "lifetime_ps": 57, "percent_of_heat": 3.8}, {"branch": 3, "at": "q = (1/3, 1/17, 0)", "equivalent_wavevectors": 4, "frequency_cm-1": 21, "speed_km_per_s": 3.4, "lifetime_ps": 28, "percent_of_heat": 2.9}, {"branch": 2, "at": "q = (0, 1/17, 1/9)", "equivalent_wavevectors": 4, "frequency_cm-1": 15, "speed_km_per_s": 2.1, "lifetime_ps": 38, "percent_of_heat": 1.5}, {"branch": 2, "at": "q = (1/3, 1/17, 1/9)", "equivalent_wavevectors": 4, "frequency_cm-1": 16, "speed_km_per_s": 2.0, "lifetime_ps": 41, "percent_of_heat": 1.3}, {"branch": 2, "at": "q = (0, 1/17, 0)", "equivalent_wavevectors": 2, "frequency_cm-1": 8, "speed_km_per_s": 1.8, "lifetime_ps": 76, "percent_of_heat": 1.1}, {"branch": 3, "at": "q = (0, 1/17, 1/9)", "equivalent_wavevectors": 4, "frequency_cm-1": 24, "speed_km_per_s": 2.9, "lifetime_ps": 13, "percent_of_heat": 1.0}, {"branch": 1, "at": "q = (0, 1/17, 0)", "equivalent_wavevectors": 2, "frequency_cm-1": 6, "speed_km_per_s": 1.4, "lifetime_ps": 110, "percent_of_heat": 1.0}, {"branch": 3, "at": "q = (1/3, 0, 1/9)", "equivalent_wavevectors": 2, "frequency_cm-1": 20, "speed_km_per_s": 3.1, "lifetime_ps": 22, "percent_of_heat": 0.9}], "heat_capacity_weighted_anharmonic_linewidth_percent_of_frequency": 4.3, "cubic_forces_at_classical_thermal_displacements_percent_of_harmonic": 21, "four_phonon_percent_of_heat_carrying_phonons_scattering": 17, "tunnelling_percent_of_conductivity": 10}, "structure": {"cell": {"a": 20.822, "b": 4.094, "c": 6.855, "beta": 93.17}, "sites": [["In", "4i", 0.1149, 0, 0.4701], ["In", "4i", 0.3468, 0, 0.9632], ["Te", "4i", 0.2291, 0, 0.2601], ["Se", "4i", 0.0944, 0, 0.8339], ["Se", "4i", 0.4425, 0, 0.7037]], "relaxed_in": "r²SCAN+rVV10", "starting_structure": "a calculated one from the Alexandria database"}, "ground_state": {"method": "r²SCAN+rVV10", "program": "dft", "energy_above_hull_meV_per_atom": 43, "magnetic_order": "none"}, "notes_on_the_results": {"notes": ["The direction of the lowest principal value lies 4° from the normal to b and c.", "The conductivity would be 23% higher without four-phonon scattering, and 7% lower in the relaxation-time approximation.", "Our own correction for the longest sound waves, which phono3py's mesh samples poorly, gives 8% of the conductivity.", "The grains' walls are taken to scatter every phonon. The conductivity in grains includes 0.12 W/(m K) of tunnelling, which was calculated again with the walls' scattering added to the modes' widths. The values by axis within one grain include tunnelling.", "Tunnelling isn't calculated again for the mean values without four-phonon scattering and with one isotope of each element, but is held at 0.12 W/(m K).", "By the fitted force constants, the lowest optical mode at Γ is 24 cm⁻¹, with 55% of its kinetic energy on In (43% on In1 and 12% on In2) and 39% on Se (28% on Se2 and 11% on Se1); and the lowest mode of the waves that double the cell, at q = (1, 0, 1/2), is 6 cm⁻¹, moving the atoms mostly along b, with 75% of its kinetic energy on Te and 21% on In (18% on In2). Under 40 cm⁻¹ the fit can be off by tens of cm⁻¹, and can hide a weak instability. A mode can be low because its atoms are heavy, so these shares needn't show which atom is held most loosely.", "At 300 K its phonons are strongly damped. Heat then also shifts their frequencies, which is left out, and can change the value by a third or more.", "The fitted force constants give no imaginary phonon.", "Its harmonic spectrum, by frozen waves, leaves it unsettled whether any mode is imaginary.", "The remaining notes are on the crystal's structure and ground state.", "Another structure of this formula, one built by analogy with a form of Ga₂TeSe₂, in space group I4_1md, lies 34 meV per atom below the crystal."]}, "run_times": {"this_property": ["Drawing of randomly displaced supercells: 1 s on 4 vCPUs (AMD EPYC).", "r²SCAN+rVV10 single point, 146 runs: from 7 s (30 atoms, 8 k-points) to 58 s (50 atoms, 24 k-points) on 16 vCPUs, summing to 40 min.", "r²SCAN DFPT permittivity and Born charges with their ground state (10 atoms, 144 k-points, further k-points of its own for the field's response): 98 s on 16 vCPUs (AMD EPYC).", "phono3py and FourPhonon, phonon Boltzmann transport with three-phonon scattering and randomly sampled four-phonon processes, after a fit of force constants to given forces (10 atoms, 918 three-phonon q-points): 4.3 min on 16 vCPUs (Intel Xeon).", "Together these used 12 vCPU-hours."]}}